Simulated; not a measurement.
{"formula": "La4CoIn3", "space_group": "P4/mmm", "property": "magnetic ground state among collinear orders", "method": {"name": "r²SCAN", "program": "dft", "known_error": "On metals of V to Ni other than oxides and halides in our tests, it told rightly whether a magnet has a net moment or is an antiferromagnet in 82 of 96, made strong magnets' net moments 14% too large on average, and gave moments to 13 of 22 that have no magnetic order. Its competing phases and elements may have used any of our builds. Put on one zero, their energies agreed within 0.13 meV per atom in nine of ten, but about one magnetic run in fifty ended in another state."}, "notes": ["The moments are spins alone, and a site's is that within a sphere whose radius is about 0.4 of its atom's shortest bond.", "A label such as La1 counts that element's sites, in the structure's order.", "The polarisation is averaged over about 0.1 eV.", "Moments that are too large can reverse the polarisation's sign, as they do in iron.", "r²SCAN puts the magnetic metals Cr, Fe and Co too low in energy beside many of their compounds, so one that has been made can seem unstable, most of all where that element is among its competing phases.", "In our tests r²SCAN made most magnetic metals' net moments too large, a few by over half. A weak moment can be several times too large, and even a large one may not be real."], "caution": "Some of these results are doubtful; see the notes after them.", "structure": {"cell": {"a": 3.718, "c": 16.769}, "sites": [["La", "2g", 0, 0, 0.101], ["La", "2g", 0, 0, 0.3667], ["Co", "1c", 0.5, 0.5, 0], ["In", "1d", 0.5, 0.5, 0.5], ["In", "2h", 0.5, 0.5, 0.2344]], "relaxed_in": "r²SCAN", "starting_structure": "a guess, made by putting other elements into a known structure and scaling its cell"}, "values": {"magnetic_order": "ferromagnetic", "kind_of_order_is_decided_in_this_method": true, "net_moment_μB_per_formula_unit": 0.55, "magnetisation_T": 0.028, "site_moments_μB": {"La1": -0.14, "La2": -0.13, "Co": 1.69}, "spin_polarisation_at_fermi_level_percent": 10, "list_of_orders": [{"order": "parallel spins", "energy_meV_per_magnetic_atom": 0}, {"order": "spins opposed in none of the Co–Co pairs at 3.72 Å and all at 16.77 Å", "energy_meV_per_magnetic_atom": 13.6}, {"order": "spins opposed in 1/4 of the Co–Co pairs at 3.72 Å and none at 16.77 Å", "energy_meV_per_magnetic_atom": 58}, {"order": "spins opposed in half of the Co–Co pairs at 3.72 Å and all at 16.77 Å", "energy_meV_per_magnetic_atom": 84}, {"order": "spins opposed in all of the Co–Co pairs at 3.72 Å and none at 16.77 Å", "energy_meV_per_magnetic_atom": 165}]}, "ground_state": {"method": "r²SCAN", "program": "dft", "energy_above_hull_meV_per_atom": 58}, "notes_on_the_results": {"notes": ["By their coarse meshes of k-points, the list's energies can be several meV off.", "This is the lowest state found from 12 collinear starts. The list's distances and energies, per Co, are from rougher runs with fewer k-points, on the structure relaxed from parallel spins. With the two compared states relaxed and with the full k-points, the best other state lies 4.4 meV per Co higher. The list leaves out further states, from +85 up."]}}